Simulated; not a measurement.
{"formula": "YSc4Si4", "space_group": "P2_12_12_1", "property": "relaxed structure and formation energy", "method": {"name": "r²SCAN", "program": "dft", "known_error": "On alloys and other crystals with few anions or none in our tests, it missed measured formation enthalpies by 0.05 eV per atom and volumes by 1.5% on average. Its competing phases and elements may have used any of our builds. Put on one zero, their energies agreed within 0.13 meV per atom in nine of ten, but about one magnetic run in fifty ended in another state."}, "notes": ["A learned potential took the relaxation's first steps, and DFT finished it. No distortion of lower symmetry was looked for, except any that an order of spins or orbitals brings, so the crystal may be unstable against one.", "The hull is built from a list of measured and predicted phases of these elements, in the same method. Most of those were relaxed by a learned potential and then loosely by DFT, which in a few left the potential's cell as it was.", "In our tests the cohesive energies of 22 transition metals missed by 0.4 eV per atom on average, and a compound carries its elements' errors in proportion.", "The states at the Fermi level are averaged over about 0.1 eV.", "A label such as Sc1 counts that element's sites, in the structure's order.", "The formation energy is relative to hcp Y (ferromagnetic in r²SCAN, unlike the real metal; the moments lower that metal by about 40 meV per Y atom), hcp Sc (ferromagnetic in r²SCAN, unlike the real metal; the moments lower that metal by about 40 meV per Sc atom) and diamond Si.", "Our list of phases has no other structure of this formula, so none was compared."], "caution": "Some of these results are doubtful; see the notes after them.", "structure": {"cell": {"a": 7.026, "b": 7.303, "c": 13.841}, "sites": [["Y", "4a", 0.2353, 0.1772, 0.1564], ["Sc", "4a", 0.0738, 0.6748, 0.8769], ["Sc", "4a", 0.0746, 0.6779, 0.1264], ["Sc", "4a", 0.0959, 0.5046, 0.5011], ["Sc", "4a", 0.2276, 0.1825, 0.8523], ["Si", "4a", 0.0268, 0.3698, 0.0014], ["Si", "4a", 0.0895, 0.4632, 0.7121], ["Si", "4a", 0.1045, 0.4737, 0.2924], ["Si", "4a", 0.2246, 0.1103, 0.4992]], "relaxed_in": "r²SCAN", "before_relaxation": {"source": "a guess, made by putting other elements into another crystal's structure, and relaxing or resizing it with learned potentials", "space_group": "P2_12_12_1", "cell": {"a": 7.055, "b": 7.288, "c": 13.847}, "sites": [["Y", "4a", 0.2348, 0.1778, 0.1561], ["Sc", "4a", 0.0738, 0.6742, 0.875], ["Sc", "4a", 0.0758, 0.6778, 0.1283], ["Sc", "4a", 0.0968, 0.5033, 0.501], ["Sc", "4a", 0.2279, 0.1828, 0.851], ["Si", "4a", 0.0274, 0.3712, 0.0014], ["Si", "4a", 0.0864, 0.4649, 0.711], ["Si", "4a", 0.103, 0.4744, 0.294], ["Si", "4a", 0.2229, 0.1113, 0.4989]]}}, "values": {"formation_energy_eV_per_atom": -0.854, "energy_above_hull_meV_per_atom": 15, "cohesive_energy_eV_per_atom": 5.18, "band_gap_eV": 0.0, "states_at_fermi_level_per_eV_per_atom": 0.74, "unenhanced_sommerfeld_coefficient_mJ_per_K2_per_mol_of_atoms": 1.75, "density_g_per_cm3": 3.56, "volume_Å3_per_atom": 19.72, "magnetic_order": "ferromagnetic", "kind_of_order_is_decided_in_this_method": false, "net_moment_μB_per_formula_unit": 1.24, "dimensions_of_bonding": 3, "is_polar": false, "nearest_neighbours_Å": {"Si–Si": 2.46, "Sc–Si": 2.7, "Y–Si": 2.9}, "neighbours": {"Y": "7 Si at 2.90 to 3.25 Å and 9 Sc at 3.38 to 3.84 Å", "Sc1": "6 Si at 2.70 to 2.84 Å, 8 Sc at 3.17 to 3.88 Å and 2 Y at 3.50 and 3.53 Å", "Sc2": "6 Si at 2.74 to 2.86 Å and 7 Sc at 3.18 to 3.68 Å", "Sc3": "6 Si at 2.74 to 3.02 Å, 6 Sc at 3.17 to 3.32 Å and 2 Y at 3.38 and 3.43 Å", "Sc4": "7 Si (6 at 2.85 to 2.98 and 1 at 3.51 Å), 4 Sc at 3.31 to 3.60 Å and 3 Y (1 at 3.61, 1 at 3.71 and 1 at 3.78 Å) [3 more Sc at 3.77 to 3.88 Å]", "Si1 and Si2": "1 Si at 2.46 to 2.49 Å, 6 Sc at 2.70 to 2.98 Å and 2 Y at 2.95 to 3.25 Å", "Si3": "1 Si at 2.46 Å, 6 Sc (5 at 2.74 to 2.90 and 1 at 3.51 Å) and 2 Y at 2.90 and 3.01 Å", "Si4": "1 Si at 2.49 Å, 7 Sc at 2.71 to 3.02 Å and 1 Y at 3.04 Å"}, "lowest_mixture_of_other_formulas": [{"formula": "Y2Sc3Si4", "space_group": "P4_12_12", "share_of_atoms": 0.5, "formation_energy_eV_per_atom": -0.896, "structure_is_by_analogy": true}, {"formula": "ScSi", "space_group": "Cmcm", "share_of_atoms": 0.278, "formation_energy_eV_per_atom": -0.87, "structure_is_from": "the Materials Project"}, {"formula": "Sc5Si3", "space_group": "P6_3/mcm", "share_of_atoms": 0.222, "formation_energy_eV_per_atom": -0.81, "structure_is_from": "the Materials Project"}], "energy_above_that_mixture_meV_per_atom": 15}, "notes_on_the_results": {"notes": ["The relaxed crystal is itself among the listed phases, one built by analogy with a form of NdSc₄Si₄.", "The magnetic order is undecided, since the lowest states are too close to rank with confidence. DFT often gives a metal weak moments that the real one lacks, so this one's may not be real."]}, "run_times": {"relaxation_and_ground_state": ["The learned potential PET-MAD, first guess at the structure, which DFT may not use (36 atoms): 15 s on 4 vCPUs (AMD EPYC).", "r²SCAN single point, 15 runs: from 22 s (36 atoms, 48 k-points, light settings) to 3.9 min (36 atoms, 144 k-points, spin-polarised) on 16 vCPUs, summing to 24 min.", "r²SCAN relaxation, 2 runs (36 atoms, 5 steps): 54 s (72 k-points) and 93 s (64 k-points, spin-polarised) on 16 vCPUs.", "r²SCAN single point with band energies (36 atoms, 144 k-points, bands at 94 k-points, spin-polarised): 6.4 min on 16 vCPUs (Intel Xeon).", "Together these used 8.7 vCPU-hours."]}}